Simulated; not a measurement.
{"reaction": "[Ni(H₂O)₆]²⁺ + C₅H₇O₂⁻ ⇌ [Ni(C₅H₇O₂)(H₂O)₄]⁺ + 2 H₂O", "what": "Binding of C₅H₇O₂⁻, to give Ni(II) with 1 × acetylacetonate, at a net charge of +1", "ligand": {"name": "acetylacetonate", "as_a_neutral_molecule": "C₅H₈O₂", "SMILES_without_its_movable_protons,_and_with_its_donors_numbered": "CC(=[O:1])[CH-:3]C(C)=[O:2]"}, "about": "An equilibrium in water at 25 °C and infinite dilution, of the sort that decides what wet etches, cleans and polishes dissolve and keep in solution. A complex here has one central atom, and is given in its lowest form found, with whatever number of bound waters that has. Ions and ligands are crossed to fill series, so many of these species would really precipitate, polymerise or react further, or form too slowly to be seen, and none of that is considered.", "series": ["Binding of C₅H₇O₂⁻, to give M(II) with 1 × acetylacetonate, at a net charge of +1", "Binding of L, with a charge of −1, to give Ni(II) with 1 × L, at a net charge of +1", "Binding of C₅H₇O₂⁻, to give Ni(II) with n × acetylacetonate, at a net charge of +2 − n"], "method": {"solvent": "There are two models of the water, both inside a continuum. The fuller one gives each solute 12 explicit outer waters, beyond any that are bound to its centre. The other has no outer waters. The continuum has no hydrogen bonds, and hydrates small or highly charged ions too weakly, so without outer waters a reaction that neutralises charge is often too favourable by many powers of ten.", "structures": "The learned potential OrbMol-v2, with a cheap continuum and corrections from DFT, searched the number of bound waters, the donors, the protons' places, the shape and the conformation. The lowest forms were then relaxed in B3LYP-D4 by PySCF, in C-PCM water with SMD's radii, with def2-SVP on H to F, def2-TZVP on heavier atoms (less the main groups' f functions), and diffuse functions on N, chalcogens and halogens. They were ranked by their free energy in ωB97M-V, the main method, less 8 kJ/mol for each bound water, which is our estimate of its gain from outer waters. The lowest was given outer waters, as were any close second and any likely form with one or two more bound waters, which may last only among outer ones. The lowest of those was then taken, by that method and the potential's vibrations, or by DFT's own where those were in doubt. It's used in every method. The model with no outer waters uses the form from which that cluster was begun, which needn't be its own lowest. Except under its clusters, a species is described below as it is with no outer waters.", "outer_waters": "The learned potential searched about 250 arrangements of the outer waters on that form, and B3LYP-D4 relaxed the whole of the likeliest cluster in which the solute keeps its protons and ligands. Its vibrations are from one-sided differences of DFT's forces, less the potential's estimate of their anharmonic error. A solute X has the chemical potential of X(H₂O)₁₂, less that of (H₂O)₁₂ at a twelfth of the liquid's concentration. One minimum so stands for the liquid's many arrangements. Bound waters may come off as it relaxes, which leaves more than 12 outer ones, and those further ones are subtracted at water's own chemical potential. The solute's conformation isn't searched again among the waters, so it may keep an inner hydrogen bond that they would really open. A free ligand, or an ion with only water's ligands, usually has the mean of two or three independent searches. Any CCSD(T) value with outer waters is ωB97M-V's, plus what CCSD(T) changes in the reaction without them, in which each proton is for this counted as H₃O⁺ less H₂O. There is none if a species has another form among the waters.", "free_energies": "All methods share the terms for nuclear motion: a rigid rotor with B3LYP-D4's unscaled harmonic vibrations, from differences of its forces, with Grimme's free-rotor entropy for modes under about 100 cm⁻¹. Small imaginary wavenumbers, which waters' nearly free turns often give, count as real. The terms include the spin's multiplicity and the symmetry number, which for a complex and its clusters is that of its donors on the nearest ideal polyhedron, halved if it's chiral and its ligand isn't. A linear complex has the whole molecule's, if that is larger. Other forms, conformers and orbital degeneracy aren't counted. Solutes are at 1 mol/L, and water is the pure liquid.", "energies": "Final energies are single points by PySCF, in the def2-TZVPD basis with density fitting, in SMD's continuum of water at 25 °C, with SMD18's radii for Br and I and at least 2 Å for each metal. Elements past Kr have def2's scalar-relativistic core potentials, and there is no other relativity, no spin–orbit coupling and no counterpoise correction. The second continuum is C-PCM, with 1.2 times the van der Waals radii (1.32 Å for H, and at least 2.4 Å for metals) and no surface tensions. The values in a vacuum are on the same structures. There most ions with two or more negative charges don't bind their last electrons, which only the basis holds in. Open shells are unrestricted. Several fillings of the centre's open shell were tried where its levels lie close. ", "water": "With outer waters, a water molecule's chemical potential is the step from (H₂O)₁₂ to (H₂O)₁₃, by the means of about 16 searches of each. Without them, it's that of one molecule in the continuum, at 55.34 mol/L.", "properties": "Charges, spins and Wiberg's bond orders are of ωB97M-V's orbitals in SMD, in intrinsic atomic orbitals that are built on the free atoms' Hartree–Fock orbitals. The frontier levels are that calculation's too, where the lowest empty one is often a diffuse state, and the dipole is about the centre of mass.", "tests": "Of 464 species that were searched again with twice the starts, 13 came out over 14 kJ/mol lower with outer waters, which is 2.5 powers of ten in a constant, and 13 as much higher. The largest fall was 25 kJ/mol. Of 925 searches of outer waters on ions that had several, 1 ended over 25 kJ/mol above their middle one, or the lower of two. Such a stray is left out, but wouldn't be noticed in a complex with a ligand, which nearly always has only one. In 189 reactions with no outer waters, ωB97M-V/def2-QZVPPD was 2.9 kJ/mol from the main method on average (4.2% of their free energies' mean size). In 189 reactions with no outer waters, ωB97M-V by Psi4 was 0.9 kJ/mol from the main method on average (1.3% of their free energies' mean size).", "runs": "The runs below include those on rival forms, whose warnings needn't apply to the forms that are used."}, "results": [{"model": "with 12 outer waters", "equation": "[Ni(H₂O)₆]²⁺ + C₅H₇O₂⁻ ⇌ [Ni(C₅H₇O₂)(H₂O)₄]⁺ + 2 H₂O", "known_error": "Against 553 binding constants that were measured, or follow from measured constants, ωB97M-V's values with 12 outer waters were 2.5 powers of ten off on average (50% of their mean size), with a mean error of +1.8. The other methods' average misses were: PBE0-D3(BJ) 3.3, r²SCAN-D4 2.9, CCSD(T) 2.5 (on 131). Between like-charged cases that differ only in the ion or the ligand, the 2741 changes were off by 67% of their measured mean size, and 92% of the 1754 of a power of ten or more had the right sign. Within one oxidation state, the 2708 changes were off by 67% of their measured mean size, and 92% of the 1736 of a power of ten or more had the right sign. The check of ωB97M-V, whose marks were 2 powers of ten, 50% and 85%, was missed. For the 172 with a ligand that we class, like this one, as binding by two donors, the mean error was +2.3, with a standard deviation of 1.8. For the 137 with this case's charges, the mean error was +1.3, with a standard deviation of 2.0. For the 43 with this ion, the mean error was +3.4, with a standard deviation of 2.5. For the 27 with this ligand, the mean error was +2.8, with a standard deviation of 1.5.", "scatter": "Independent searches of one solute's outer waters scatter by about 6 kJ/mol, which here is a standard deviation of about 1.3 in the value.", "log₁₀ K of binding": {"ωB97M-V": 9.8, "PBE0-D3(BJ)": 10.9, "r²SCAN-D4": 10.6}, "agreement": "The 3 methods agree in sign, and span 1.1, or 11% of ωB97M-V's value. They share the structures and the model of the water, whose errors aren't in that spread."}, {"model": "with no outer waters", "equation": "[Ni(H₂O)₆]²⁺ + C₅H₇O₂⁻ ⇌ [Ni(C₅H₇O₂)(H₂O)₄]⁺ + 2 H₂O", "known_error": "Against 553 binding constants that were measured, or follow from measured constants, ωB97M-V's values with no outer waters were 9.3 powers of ten off on average (185% of their mean size), with a mean error of +9.3. The other methods' average misses were: PBE0-D3(BJ) 10.0, r²SCAN-D4 10.1, LC-ωPBE-D3(BJ) 10.4, CCSD(T) 9.1 (on 188). Between like-charged cases that differ only in the ion or the ligand, the 2741 changes were off by 121% of their measured mean size, and 93% of the 1754 of a power of ten or more had the right sign. Within one oxidation state, the 2708 changes were off by 120% of their measured mean size, and 93% of the 1736 of a power of ten or more had the right sign. The check of ωB97M-V, whose marks were 2 powers of ten, 50% and 85%, was missed. For the 172 with a ligand that we class, like this one, as binding by two donors, the mean error was +9.8, with a standard deviation of 4.6. For the 137 with this case's charges, the mean error was +7.7, with a standard deviation of 4.2. For the 43 with this ion, the mean error was +9.3, with a standard deviation of 5.4. For the 27 with this ligand, the mean error was +10.1, with a standard deviation of 3.0.", "log₁₀ K of binding": {"ωB97M-V": 16.3, "PBE0-D3(BJ)": 16.4, "r²SCAN-D4": 17.2, "LC-ωPBE-D3(BJ)": 17.3}, "agreement": "The 4 methods agree in sign, and span 1.0, or 6% of ωB97M-V's value. They share the structures and the model of the water, whose errors aren't in that spread.", "in_another_continuum": {"ωB97M-V in C-PCM": 21.5}}], "free_energy's_parts_kJ_per_mol": {"ωB97M-V energy in a vacuum": -912.5, "ωB97M-V SMD solvation": 834.9, "B3LYP-D4 nuclear motion, with spin and symmetry": -15.7, "total with no outer waters": -93.3, "ωB97M-V change to the model with outer waters": 37.3, "total with 12 outer waters": -56.0}, "species": [{"species": "[Ni(H₂O)₆]²⁺", "spin": "triplet", "spins_tried": ["triplet"], "ωB97M-V_⟨S²⟩": 2.003, "coordination_number": 6, "shape": "octahedral", "bonds_to_the_centre": [{"donor": "H₂O", "B3LYP-D4_lengths_Å": [2.083, 2.084, 2.085, 2.086, 2.086, 2.088], "ωB97M-V_bond_orders": [0.17, 0.17, 0.17, 0.17, 0.17, 0.16]}], "ωB97M-V_charges_e": {"Ni": 1.42, "H₂O, on average": 0.1}, "ωB97M-V_spin_on_the_centre": 1.78, "most_positive_proton": {"on": "O", "ωB97M-V_charge_e": 0.436, "B3LYP-D4_bond_length_Å": 0.972}, "ωB97M-V_levels_eV": {"highest filled": -11.33, "lowest empty": 0.349}, "ωB97M-V_dipole_D": 3.65, "ωB97M-V_SMD_solvation_energy_kJ_per_mol": -916.6, "B3LYP-D4_zero_point_energy_kJ_per_mol": 390.5, "B3LYP-D4_symmetric_stretch_of_the_bonds_to_the_centre_cm⁻¹": 361, "symmetry_number": 24, "searched": {"relaxations by the learned potential": 264, "constitutions ranked by DFT": 7, "forms that DFT began to relax": 5}, "its_clusters_with_outer_waters": [{"hydrogen_bonds_given_to_the_outer_waters": 12, "hydrogen_bonds_taken_from_them": 6, "ωB97M-V_charge_on_them_e": 0.51, "B3LYP-D4_bonds_to_the_centre_Å": {"H₂O": [2.1, 2.103, 2.104, 2.112, 2.113, 2.114]}, "ωB97M-V_chemical_potential_less_that_with_no_outer_waters_kJ_per_mol": -19.2}, {"hydrogen_bonds_given_to_the_outer_waters": 12, "hydrogen_bonds_taken_from_them": 5, "ωB97M-V_charge_on_them_e": 0.55, "B3LYP-D4_bonds_to_the_centre_Å": {"H₂O": [2.098, 2.099, 2.101, 2.102, 2.119, 2.124]}, "ωB97M-V_chemical_potential_less_that_with_no_outer_waters_kJ_per_mol": -19.9}, {"hydrogen_bonds_given_to_the_outer_waters": 12, "hydrogen_bonds_taken_from_them": 5, "ωB97M-V_charge_on_them_e": 0.56, "B3LYP-D4_bonds_to_the_centre_Å": {"H₂O": [2.079, 2.094, 2.108, 2.108, 2.121, 2.14]}, "ωB97M-V_chemical_potential_less_that_with_no_outer_waters_kJ_per_mol": -19.3}]}, {"species": "C₅H₇O₂⁻", "spin": "singlet", "ωB97M-V_most_negative_donor's_charge_e": -0.73, "ωB97M-V_levels_eV": {"highest filled": -7.917, "lowest empty": 1.159}, "ωB97M-V_dipole_D": 3.38, "ωB97M-V_SMD_solvation_energy_kJ_per_mol": -252.1, "B3LYP-D4_zero_point_energy_kJ_per_mol": 285.4, "symmetry_number": 1, "searched": {"relaxations by the learned potential": 176, "constitutions ranked by DFT": 1, "forms that DFT began to relax": 3}, "its_clusters_with_outer_waters": [{"hydrogen_bonds_given_to_the_outer_waters": 0, "hydrogen_bonds_taken_from_them": 6, "ωB97M-V_charge_on_them_e": -0.41, "ωB97M-V_chemical_potential_less_that_with_no_outer_waters_kJ_per_mol": -14.3}, {"hydrogen_bonds_given_to_the_outer_waters": 0, "hydrogen_bonds_taken_from_them": 5, "ωB97M-V_charge_on_them_e": -0.37, "ωB97M-V_chemical_potential_less_that_with_no_outer_waters_kJ_per_mol": -11.1}, {"hydrogen_bonds_given_to_the_outer_waters": 0, "hydrogen_bonds_taken_from_them": 5, "ωB97M-V_charge_on_them_e": -0.37, "ωB97M-V_chemical_potential_less_that_with_no_outer_waters_kJ_per_mol": -7.1}]}, {"species": "[Ni(C₅H₇O₂)(H₂O)₄]⁺", "spin": "triplet", "spins_tried": ["triplet"], "ωB97M-V_⟨S²⟩": 2.003, "coordination_number": 6, "shape": "octahedral", "opposite_each_other": ["H₂O and H₂O", "H₂O and carbonyl O of C₅H₇O₂", "H₂O and carbonyl O of C₅H₇O₂"], "bonds_to_the_centre": [{"donor": "carbonyl O of C₅H₇O₂", "B3LYP-D4_lengths_Å": [1.997, 1.997], "ωB97M-V_bond_orders": [0.22, 0.22]}, {"donor": "H₂O", "B3LYP-D4_lengths_Å": [2.113, 2.121, 2.121, 2.123], "ωB97M-V_bond_orders": [0.14, 0.14, 0.15, 0.15]}], "ωB97M-V_charges_e": {"Ni": 1.38, "C₅H₇O₂": -0.73, "H₂O, on average": 0.09}, "ωB97M-V_spin_on_the_centre": 1.76, "most_positive_proton": {"on": "O", "ωB97M-V_charge_e": 0.433, "B3LYP-D4_bond_length_Å": 0.971}, "ωB97M-V_levels_eV": {"highest filled": -8.729, "lowest empty": 0.528}, "ωB97M-V_dipole_D": 4.0, "ωB97M-V_SMD_solvation_energy_kJ_per_mol": -272.2, "B3LYP-D4_zero_point_energy_kJ_per_mol": 550.8, "symmetry_number": 2, "searched": {"relaxations by the learned potential": 660, "constitutions ranked by DFT": 48, "forms that DFT began to relax": 10}, "B3LYP-D4_harmonic_wavenumbers_cm⁻¹": "30 39 53 61 75 82 90 98 107 116 129 140 142 146 169 183 196 222 235 247 276 315 316 331 420 428 436 462 471 475 564 565 577 582 589 591 677 678 805 951 958 1025 1029 1037 1038 1222 1286 1355 1359 1391 1423 1424 1430 1452 1549 1576 1578 1580 1581 1601 3033 3033 3107 3108 3154 3155 3216 3748 3751 3754 3755 3822 3826 3829 3829", "B3LYP-D4_atoms_Å": "Ni 0.000 0.000 0.000; C -3.098 -2.484 -1.626; C -1.732 -1.882 -1.409; O -1.662 -0.988 -0.499; C -0.653 -2.330 -2.198; C 0.683 -1.887 -2.123; C 1.711 -2.500 -3.041; O 1.119 -0.989 -1.326; H -3.452 -2.930 -0.682; H -3.101 -3.249 -2.413; H -3.808 -1.684 -1.892; H -0.872 -3.105 -2.932; H 2.184 -1.704 -3.639; H 1.281 -3.254 -3.712; H 2.506 -2.963 -2.434; O -0.464 1.532 -1.395; O 0.392 -1.403 1.541; O 1.738 1.044 0.597; O -1.045 1.146 1.446; H -1.184 1.248 -1.982; H 0.279 1.729 -1.988; H -0.003 -2.268 1.340; H 1.340 -1.580 1.656; H 2.436 1.026 -0.077; H 1.591 1.984 0.790; H -1.385 0.604 2.176; H -1.823 1.603 1.086", "its_clusters_with_outer_waters": [{"hydrogen_bonds_given_to_the_outer_waters": 8, "hydrogen_bonds_taken_from_them": 6, "ωB97M-V_charge_on_them_e": 0.2, "B3LYP-D4_bonds_to_the_centre_Å": {"carbonyl O of C₅H₇O₂": [2.023, 2.042], "H₂O": [2.079, 2.125, 2.13, 2.157]}, "ωB97M-V_chemical_potential_less_that_with_no_outer_waters_kJ_per_mol": -11.1}], "the_first_cluster's_B3LYP-D4_atoms_Å": "Ni 0.000 0.000 0.000; C -3.860 -1.524 -1.220; C -2.364 -1.414 -1.100; O -1.933 -0.521 -0.295; C -1.546 -2.266 -1.871; C -0.144 -2.317 -1.863; C 0.563 -3.305 -2.750; O 0.619 -1.583 -1.133; H -4.298 -1.643 -0.217; H -4.170 -2.358 -1.861; H -4.254 -0.582 -1.636; H -2.056 -2.968 -2.529; H 1.252 -2.763 -3.418; H -0.133 -3.904 -3.351; H 1.179 -3.975 -2.128; O -0.078 1.272 -1.643; O -0.060 -1.138 1.799; O 2.029 0.506 0.379; O -0.582 1.740 1.134; H -0.822 1.117 -2.278; H 0.741 1.360 -2.196; H -0.343 -2.076 1.638; H 0.849 -1.218 2.176; H 2.595 0.228 -0.379; H 2.128 1.482 0.490; H -0.766 1.488 2.069; H -1.470 2.001 0.786; O 2.160 -3.340 0.522; H 1.761 -2.717 -0.119; H 2.461 -2.755 1.246; O -4.003 1.281 2.864; H -4.241 2.037 3.421; H -3.106 1.010 3.169; O -2.111 0.996 -3.429; H -2.909 1.420 -3.025; H -2.353 0.065 -3.551; O -1.389 0.543 3.471; H -0.972 -0.226 3.011; H -0.994 0.579 4.355; O 1.699 3.189 0.765; H 0.783 2.867 0.947; H 2.001 3.619 1.578; O 2.189 1.595 -3.099; H 2.691 0.829 -2.751; H 2.532 2.381 -2.612; O 3.110 -0.699 -1.815; H 2.278 -1.217 -1.704; H 3.840 -1.333 -1.762; O 2.609 -1.241 2.385; H 3.070 -0.955 3.187; H 2.630 -0.483 1.756; O -0.466 -3.775 1.313; H -0.558 -4.313 2.113; H 0.492 -3.822 1.076; O -3.186 1.797 0.272; H -3.608 1.709 1.160; H -2.886 0.879 0.056; O -4.246 2.223 -2.202; H -4.288 3.169 -2.409; H -3.957 2.174 -1.258; O 2.875 3.846 -1.659; H 3.817 3.960 -1.462; H 2.452 3.667 -0.789"}], "run_times": ["a search by a learned potential (OrbMol-v2, with a cheap continuum), with single points by B3LYP-D4 in C-PCM water in PySCF, 3 runs (3 to 19 atoms): 18 to 142 s each on 8 vCPUs (AMD EPYC, Intel Xeon).", "relaxation of the likeliest forms by B3LYP-D4 in C-PCM water, in PySCF (19 atoms): 481 s on 8 vCPUs (AMD EPYC).", "a search by a learned potential (OrbMol-v2, with a cheap continuum), with single points and forces by B3LYP-D4 in C-PCM water in PySCF (19 atoms): 189 s on 8 vCPUs (AMD EPYC).", "relaxation of the likeliest forms by B3LYP-D4 in C-PCM water, in PySCF, 2 runs (3 to 14 atoms): 17 to 129 s each on 4 vCPUs (AMD EPYC).", "vibrations by B3LYP-D4 in C-PCM water, in PySCF, 2 runs (3 to 14 atoms): 5 to 218 s each on 4 vCPUs (AMD EPYC).", "def2-TZVPD single points in PySCF, in four functionals in SMD water, and in ωB97M-V also in C-PCM and a vacuum, 10 runs (3 to 27 atoms): 11 to 1,814 s each on 4 vCPUs (AMD EPYC, Intel Xeon).", "vibrations by B3LYP-D4 in C-PCM water, in PySCF, 2 runs (19 to 27 atoms): 258 to 1,121 s each on 16 vCPUs (AMD EPYC).", "a search of outer waters by a learned potential (OrbMol-v2, with a cheap continuum), 7 runs (50 to 63 atoms): 633 to 1,250 s each on 32 vCPUs (AMD EPYC, Intel Xeon).", "relaxation with outer waters by B3LYP-D4 in C-PCM water, in PySCF, 6 runs (50 to 55 atoms): 524 to 1,260 s each on 16 vCPUs (AMD EPYC, Intel Xeon).", "vibrations with outer waters by B3LYP-D4 in C-PCM water, in PySCF, 20 runs (50 to 63 atoms): 952 to 2,363 s each on 32 vCPUs (AMD EPYC, Intel Xeon).", "def2-TZVPD single points in PySCF, in three functionals in SMD water, 6 runs (50 to 55 atoms): 1,127 to 1,486 s each on 16 vCPUs (AMD EPYC, Intel Xeon).", "a search by a learned potential (OrbMol-v2, with a cheap continuum), with single points by B3LYP-D4 in C-PCM water in PySCF (30 atoms): 306 s on 16 vCPUs (Intel Xeon).", "relaxation of the likeliest forms by B3LYP-D4 in C-PCM water, in PySCF, 2 runs (27 to 30 atoms): 533 to 929 s each on 16 vCPUs (AMD EPYC, Intel Xeon).", "a search by a learned potential (OrbMol-v2, with a cheap continuum), with single points and forces by B3LYP-D4 in C-PCM water in PySCF, 2 runs (30 atoms): 810 to 909 s each on 16 vCPUs (AMD EPYC).", "def2-TZVPD single points in PySCF, in four functionals in SMD water, and in ωB97M-V also in C-PCM and a vacuum, 3 runs (30 atoms): 1,033 to 1,632 s each on 8 vCPUs (AMD EPYC, Intel Xeon).", "relaxation with outer waters by B3LYP-D4 in C-PCM water, in PySCF (63 atoms): 1,419 s on 32 vCPUs (Intel Xeon).", "def2-TZVPD single points in PySCF, in three functionals in SMD water (63 atoms): 1,570 s on 32 vCPUs (AMD EPYC)."]}